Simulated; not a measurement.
{"formula": "SbTeI", "space_group": "C2/m", "property": "infrared spectrum", "method": {"name": "r²SCAN+rVV10, from the harmonic vibrations at Γ and the Born charges, with the response to a field in r²SCAN", "program": "dft", "known_error": "In our tests of r²SCAN on 200 measured infrared and Raman lines of 41 crystals, half of the frequencies were within 1.6% and nine in ten within 7%, soft ones worst, but no intensity was compared with a measurement."}, "notes": ["By symmetry, the optical modes are 6Ag + 3Bg, seen in Raman spectra alone; and 2Au + 4Bu, seen in infrared spectra alone.", "Only a few kinds of bond are examined in naming a mode's motion, so it may also stretch others.", "The lines are at their harmonic, transverse frequencies. Stability away from Γ wasn't calculated. Intensities are areas, averaged over directions and for a mole of the formula as it's written. A relative one has the largest as 100, and is null where symmetry forbids the line. Brackets give the direction of the field that is absorbed. Only the main shares of the kinetic energy are given.", "The values leave out spin–orbit coupling.", "The remaining notes are on the crystal's structure and ground state.", "With spin–orbit coupling a gap in r²SCAN+rVV10 is usually too narrow, so it needn't be nearer the real one than the gap without."], "caution": "The crystal's structure or ground state is in some doubt; see the notes after the results.", "values": {"infrared_active_lines": 6, "strongest_line_cm-1": 46, "its_intensity_km_per_mol": 336, "total_intensity_km_per_mol": 684, "highest_polar_longitudinal_frequency_cm-1": 179, "lines": [{"frequency_cm-1": 43, "symmetry": "Ag", "relative_intensity": null, "raman_active": true, "kinetic_energy": "Sb 43%, Te 32%, I 24%"}, {"frequency_cm-1": 46, "symmetry": "Au (∥ b)", "relative_intensity": 100, "raman_active": false, "kinetic_energy": "I 55%, Sb 44%"}, {"frequency_cm-1": 47, "symmetry": "Bg", "relative_intensity": null, "raman_active": true, "kinetic_energy": "Sb 73%, Te 19%"}, {"frequency_cm-1": 57, "symmetry": "Bu (⊥ b)", "relative_intensity": 22, "raman_active": false, "kinetic_energy": "I 66%, Sb 22%"}, {"frequency_cm-1": 62, "symmetry": "Ag", "relative_intensity": null, "raman_active": true, "kinetic_energy": "I 92%"}, {"frequency_cm-1": 68, "symmetry": "Bg", "relative_intensity": null, "raman_active": true, "kinetic_energy": "I 87%"}, {"frequency_cm-1": 82, "symmetry": "Ag", "relative_intensity": null, "raman_active": true, "kinetic_energy": "I 45%, Sb 28%, Te 27%"}, {"frequency_cm-1": 86, "symmetry": "Bu (⊥ b)", "relative_intensity": 16, "raman_active": false, "kinetic_energy": "I 65%, Te 25%"}, {"frequency_cm-1": 102, "symmetry": "Ag", "relative_intensity": null, "raman_active": true, "kinetic_energy": "Te 42%, I 37%, Sb 21%"}, {"frequency_cm-1": 109, "symmetry": "Bg", "relative_intensity": null, "raman_active": true, "kinetic_energy": "Te 80%", "motion": "stretches Sb–Te"}, {"frequency_cm-1": 111, "symmetry": "Au (∥ b)", "relative_intensity": 38, "raman_active": false, "kinetic_energy": "Te 65%, Sb 24%", "motion": "stretches Sb–Te"}, {"frequency_cm-1": 149, "symmetry": "Ag", "relative_intensity": null, "raman_active": true, "kinetic_energy": "Te 52%, Sb 47%", "motion": "stretches Sb–Te"}, {"frequency_cm-1": 149, "symmetry": "Bu (⊥ b)", "relative_intensity": 25, "raman_active": false, "kinetic_energy": "Te 52%, Sb 47%", "motion": "stretches Sb–Te"}, {"frequency_cm-1": 174, "symmetry": "Ag", "relative_intensity": null, "raman_active": true, "kinetic_energy": "Sb 56%, Te 44%", "motion": "stretches Sb–Te"}, {"frequency_cm-1": 178, "symmetry": "Bu (⊥ b)", "relative_intensity": 2, "raman_active": false, "kinetic_energy": "Sb 56%, Te 42%", "motion": "stretches Sb–Te"}]}, "structure": {"cell": {"a": 13.865, "b": 4.251, "c": 9.355, "beta": 129.02}, "sites": [["Sb", "4i", 0.1322, 0, 0.2554], ["Te", "4i", 0.1761, 0, 0.5955], ["I", "4i", 0.4193, 0, 0.1359]], "relaxed_in": "r²SCAN+rVV10", "starting_structure": "a measured one from the Crystallography Open Database"}, "ground_state": {"method": "r²SCAN+rVV10", "program": "dft", "energy_above_hull_meV_per_atom": 0, "magnetic_order": "none"}, "notes_on_the_results": {"notes": ["The Born charges, as means over directions and each element's atoms, are 3.78 for Sb, −1.20 for Te and −2.58 for I. A line's dipole needn't follow from the mean Born charges, since their principal values run from 1.19 to 6.24 for Sb, from −2.67 to 0.16 for Te and from −3.58 to −1.31 for I.", "The remaining notes are on the crystal's structure and ground state.", "At its size, the gap in r²SCAN+rVV10 is typically 20 to 40% too narrow, by our tests, and can be under half the real one."]}, "run_times": {"this_property": ["r²SCAN+rVV10 finite-difference Γ-point phonons with their ground state, 2 runs (6 atoms): 20 s (120 k-points) and 3.0 min (432 k-points) on 16 vCPUs.", "r²SCAN DFPT permittivity and Born charges with their ground state (6 atoms, 120 k-points, further k-points of its own for the field's response): 60 s on 16 vCPUs (AMD EPYC).", "Together these used 70 vCPU-minutes."]}}